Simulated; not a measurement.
{"film": "amorphous In–Ga–Zn oxide (In:Ga:Zn = 5:1:3)", "defect": "an oxygen vacancy", "method": "Plane-wave PAW DFT in VASP 6.6.1, with the potentials In_d, Ga_d_GW, Zn, O and H, at 450 eV, in a periodic amorphous cell of about 72 metal atoms, made self-consistent at the one k-point (¼, ¼, ¼). Each run begins with a rough one in PBEsol, which in a charged cell gives a BRMIX warning, as it starts from neutral atoms. Every run is a single point at a structure that r²SCAN relaxed in our DFT code, in a cell that a learned potential had quenched. A defect's structure is a minimum from a search about one site. It needn't be the lowest there, nor its charge the stable one. The cell has one defect for about 100 O, and a uniform background cancels any charge. Its O are matched to the perfect film's by the least movement, which also names any vacant site, and a distance from the defect is from the nearest of that site and its H. The O K edge is the absorption of X-rays by one O's 1s electron, in the dipole approximation, as the mean of three polarisations. The cell is made self-consistent, without spin, with a whole 1s electron or half of one taken from that O and from the cell, in the meta-GGA r²SCAN or LAK. With that density held, the empty levels are found at four special k-points. A line's energy is its level, plus the cost in total energy of the whole hole in the same functional, plus one constant for each method, which puts crystalline ZnO's highest peak at 537.6 eV, the median of seven published spectra, which span 1.1 eV. Lines are Gaussians, 1 eV wide at half height, and there are no vibrations or excitations of a second electron. Everything is for 528 to 548 eV. The edge is where the cross-section first reaches 0.25 Mb, the mean energy is weighted by it, and a peak is a maximum that stands out by 3% of the highest. An initial-state shift is the depth of r²SCAN's 1s level with no hole, less the mean in the perfect cell. For that, the levels of the half of the atoms that lie furthest from the defect are aligned with the perfect cell's. The O is the hydroxyl's, or at a vacancy the one within 4 Å whose level the vacancy changes most, up or down. It's compared with the O at the same site of the perfect film. A film's spectrum would be the mean over all its O. The initial-state shifts aren't corrected for the charged defect's periodic images or background. In, Ga and Zn count as bonded to O within 2.65, 2.35 and 2.5 Å, and to H within 2.45, 2.2 and 2.25, and H to O within 1.3.", "film's_making": "The film is modelled by 6 cubic, periodic and stoichiometric cells of 168 atoms, with no surface and no hydrogen of their own. A learned potential cooled each from a melt, at 10 K/ps from 1,900 to 700 K, at no pressure. 2 more of this film's cells were dropped for beginning to crystallise. r²SCAN relaxed the cells to zero pressure, though a cube keeps a shear stress of about 1 GPa, and aged them: it put a vacancy (neutral, and +2) or a proton at each O, or a hydride beside each metal atom, relaxed, undid that and relaxed again, and kept any form that was over 0.04 eV lower with no O–O or metal–metal bond. A wider search can still find lower ones. A sputtered or ALD film isn't made so, and its structure may differ.", "known_errors": "At three sites in r²SCAN with a whole hole, a 3×3×3 mesh in place of the four k-points changed the cross-section by 1% on average, and moved the edge and peaks by at most 0.1 eV, though a faint peak can come or go. No larger cell was tried, and no second code has repeated a spectrum.", "lab_check": "Six measured peaks of crystalline β-Ga₂O₃, In₂O₃ and Mg(OH)₂ were compared with our nearest ones. On the scale that we had fixed beforehand, from the highest peaks of ZnO and MgO, r²SCAN's with a whole hole were 1.0 eV off on average, or 30% of the peaks' spacing, which misses our bar of 15%. That matched different peaks of MgO, so after seeing the spectra we set the scale here on ZnO alone. On it the miss is 0.5 eV (15%) with a whole hole in either functional, which is no fresh test. Half a hole does as well on the oxides, but gives no separate first peak in the hydroxide. The heights weren't checked, and we found no measured spectrum of a film like these or of a defect.", "series": "O K edges: oxygen vacancies in amorphous In–Ga–Zn oxide (In:Ga:Zn = 5:1:3)", "cell": {"name": "cell 2, site 94", "atoms_with_no_defect": "In40 Ga8 Zn24 O96", "side_Å": 12.97, "film's_density_g/cm³": 6.31}, "charge": "+2", "metals_about_the_vacant_site_in_the_perfect_film": "In3", "atoms_within_4_Å_of_the_defect_or_described_below,_by_their_numbers_in_this_cell,_xyz_in_Å": "the vacant site: 0.00 0.00 0.00; In 4: 0.93 -2.07 0.06; O 165: -1.96 1.11 -0.84; O 96: -1.36 -2.12 -0.32; In 6: -0.10 1.43 -2.12; In 33: -2.54 -0.52 0.43; O 87: 0.61 -1.70 2.09; Zn 62: -0.78 -0.49 2.75; In 9: -1.35 2.52 0.71; O 77: -2.06 0.96 1.90; O 164: 0.31 2.93 -0.61; O 160: -0.70 -0.43 -2.92; O 113: 3.20 0.94 -0.54; O 102: 0.81 -2.63 -1.99; O 136: 3.07 -1.83 0.47; O 155: -2.29 -1.68 2.33; Zn 53: -1.84 -2.15 -2.46; O 140: 1.80 1.66 -2.97; O 90: 0.16 0.65 3.93", "about_this_form": ["The perfect film here is a lower form of the cell, to which the search for this defect led."], "O": "atom 96", "is": "the most changed O within 4 Å", "neighbours_(and_how_many_O_each_metal_has)": "Zn at 2.11 Å (4 O), In at 2.12 Å (5 O), Zn at 2.20 Å (5 O), In at 2.32 Å (5 O)", "from_the_defect_Å": 2.54, "in_the_perfect_film": "Zn at 2.01 Å (4 O), In at 2.17 Å (6 O), Zn at 2.34 Å (5 O), In at 2.43 Å (6 O), In at 2.48 Å (6 O)", "moved_from_there_Å": 0.36, "initial-state_shift_in_r²SCAN_eV": 0.38, "of_which_the_change_from_the_perfect_film_eV": 0.69, "absorption_in_the_perfect_film": {"cross-section_in_Mb_at_every_0.5_eV_from_528_eV": {"r²SCAN, whole hole": "0.00 0.00 0.00 0.00 0.02 0.06 0.15 0.31 0.57 0.87 1.01 0.99 0.96 0.77 0.57 0.55 0.60 0.71 0.90 0.99 0.83 0.65 0.52 0.42 0.41 0.42 0.38 0.35 0.34 0.32 0.32 0.35 0.35 0.33 0.32 0.33 0.34 0.34 0.32 0.32 0.32", "r²SCAN, half a hole": "0.00 0.00 0.01 0.02 0.06 0.12 0.21 0.36 0.62 0.85 0.93 1.05 1.11 0.92 0.76 0.70 0.71 0.83 1.06 1.15 1.04 0.86 0.67 0.61 0.61 0.54 0.46 0.43 0.40 0.38 0.41 0.43 0.41 0.39 0.37 0.38 0.39 0.37 0.35 0.35 0.36", "LAK, whole hole": "0.00 0.00 0.00 0.01 0.03 0.07 0.17 0.33 0.59 0.88 0.98 0.96 0.93 0.74 0.56 0.54 0.58 0.69 0.87 0.93 0.77 0.61 0.50 0.40 0.39 0.40 0.36 0.33 0.33 0.31 0.32 0.35 0.36 0.34 0.32 0.32 0.34 0.33 0.32 0.31 0.32"}, "peaks_in_eV_(and_Mb)": {"r²SCAN, whole hole": "533.1 (1.01), 537.4 (0.99), 543.8 (0.36)", "r²SCAN, half a hole": "533.9 (1.12), 537.4 (1.15), 543.4 (0.43)", "LAK, whole hole": "533.0 (0.98), 537.3 (0.94), 543.8 (0.36)"}, "edge_eV": {"r²SCAN, whole hole": 531.34, "r²SCAN, half a hole": 531.17, "LAK, whole hole": 531.29}, "mean_energy_eV": {"r²SCAN, whole hole": 537.97, "r²SCAN, half a hole": 538.06, "LAK, whole hole": 537.95}}, "absorption_with_the_defect": {"cross-section_in_Mb_at_every_0.5_eV_from_528_eV": {"r²SCAN, whole hole": "0.00 0.00 0.00 0.00 0.03 0.10 0.23 0.47 0.76 0.87 0.87 0.86 0.85 0.80 0.67 0.54 0.52 0.63 0.84 0.89 0.71 0.52 0.47 0.48 0.47 0.45 0.42 0.42 0.40 0.37 0.34 0.34 0.36 0.38 0.35 0.34 0.35 0.36 0.35 0.34 0.33", "r²SCAN, half a hole": "0.00 0.00 0.00 0.02 0.08 0.19 0.34 0.56 0.78 0.85 0.88 0.92 1.03 1.02 0.79 0.61 0.64 0.85 1.05 1.02 0.80 0.66 0.64 0.63 0.60 0.56 0.55 0.52 0.47 0.43 0.41 0.43 0.44 0.43 0.41 0.41 0.41 0.40 0.38 0.36 0.37", "LAK, whole hole": "0.00 0.00 0.00 0.01 0.06 0.13 0.27 0.51 0.74 0.82 0.85 0.86 0.83 0.76 0.65 0.54 0.52 0.64 0.83 0.82 0.64 0.48 0.44 0.47 0.46 0.43 0.41 0.40 0.38 0.36 0.34 0.35 0.37 0.38 0.36 0.35 0.35 0.35 0.34 0.32 0.32"}, "peaks_in_eV_(and_Mb)": {"r²SCAN, whole hole": "532.6 (0.87), 537.3 (0.90), 544.4 (0.38)", "r²SCAN, half a hole": "534.2 (1.06), 537.2 (1.08)", "LAK, whole hole": "533.3 (0.86), 537.2 (0.86), 539.6 (0.47), 544.4 (0.38)"}, "edge_eV": {"r²SCAN, whole hole": 531.06, "r²SCAN, half a hole": 530.72, "LAK, whole hole": 530.96}, "mean_energy_eV": {"r²SCAN, whole hole": 538.03, "r²SCAN, half a hole": 538.05, "LAK, whole hole": 538.0}}, "change_from_the_perfect_film_eV": {"edge": {"r²SCAN, whole hole": -0.28, "r²SCAN, half a hole": -0.45, "LAK, whole hole": -0.34}, "mean energy": {"r²SCAN, whole hole": 0.06, "r²SCAN, half a hole": -0.01, "LAK, whole hole": 0.05}}, "run_times": ["r²SCAN ground state, with core levels and field gradients, in VASP, 2 runs (167 to 168 atoms): 629 to 741 s each on 16 vCPUs (AMD EPYC, Intel Xeon).", "r²SCAN single point with a core hole, and its absorption at that density, in VASP, 2 runs (167 to 168 atoms): 1,399 to 2,083 s each on 16 vCPUs (AMD EPYC).", "r²SCAN single point with half a core hole, and its absorption at that density, in VASP, 2 runs (167 to 168 atoms): 1,847 to 2,623 s each on 16 vCPUs (AMD EPYC, Intel Xeon).", "LAK single point with a core hole, and its absorption at that density, in VASP, 2 runs (167 to 168 atoms): 1,991 to 2,814 s each on 16 vCPUs (AMD EPYC, Intel Xeon).", "LAK ground state, with core levels and field gradients, in VASP, 2 runs (167 to 168 atoms): 572 to 672 s each on 16 vCPUs (AMD EPYC, Intel Xeon)."]}